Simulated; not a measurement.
{"formula": "MgAl2S4", "space_group": "Pnma", "property": "point defect", "of": {"defect": "Be on Al's site", "site": ["Al", "4c", 0.4149, 0.25, 0.91]}, "method": {"name": "HSE06 supercell at one k-point, with the atoms held where r²SCAN left them after a search in PBEsol, and corrected for its size", "program": "VASP 6.6.1, with our DFT code for the band gap and the permittivities, and pydefect 0.10.1 for the correction", "known_error": "Only two deep acceptors' levels were checked, which were 0.06 and 0.13 eV deeper than measured; it binds localised holes less deeply than our study in r²SCAN, by up to 2 eV in the widest gaps."}, "notes": ["This Be has no valence electron left to give once the defect's charge is −1, so at +1 the further holes are on the host's atoms. Only the nearest neighbours are listed, so longer bonds may be left out.", "The remaining notes are on the crystal's structure and ground state.", "The gap in r²SCAN is typically 20 to 30% too narrow, by our tests."], "caution": "Some of these results are doubtful; see the notes after them.", "values": {"host_band_gap_eV": 4.06, "stable_charges": null, "transition_levels": [{"charges": "+1/-1", "above_valence_band_eV": null, "below_conduction_band_eV": null}]}, "structure": {"cell": {"a": 12.549, "b": 7.234, "c": 5.925}, "sites": [["Mg", "4c", 0.2347, 0.25, 0.4979], ["Al", "4a", 0, 0, 0], ["Al", "4c", 0.4149, 0.25, 0.91], ["S", "4c", 0.0739, 0.25, 0.7711], ["S", "4c", 0.4158, 0.25, 0.2868], ["S", "8d", 0.158, 0.5048, 0.2396]], "relaxed_in": "r²SCAN", "starting_structure": "a measured one from the Crystallography Open Database"}, "ground_state": {"method": "r²SCAN", "program": "our DFT code", "energy_above_hull_meV_per_atom": 0, "magnetic_order": "none"}, "notes_on_the_results": {"notes": ["Charges from +3 to −1 were calculated, in a supercell of 112 atoms whose images lie 13.9 Å apart. There, at one mean-value k-point, away from Γ, VASP relaxed 17 defect structures with PBEsol, and then, with r²SCAN, the best at each charge that the defect held. A relaxation stops, often at its first step in the second functional, once it is predicted to gain under 4 meV more in the first or 8 meV in the second, and that gain is counted. One that runs out of steps may have up to 50 meV left. The size correction (after Kumagai and Oba) uses a static permittivity of 9.3 to 10.1 by axis. Of two sites it is on the one that is lowest at a charge of −1, by 0.87 eV in PBEsol. Its other charges were started only there, and on another site its levels may differ.", "VASP then ran HSE06 on four of the defect's structures and on the perfect cell, with the atoms held. Those are the states that were stable in r²SCAN or might become so, and the hybrid hasn't tested any other charge. The valence-band top is the perfect cell's highest level, moved by r²SCAN's step from its k-point to the true top, and the gap of 4.1 eV is HSE06's by our DFT code.", "As the Fermi level rises through the gap, the defect's charge seems to go from +1 to −1. (+1/−1) isn't settled: at a charge of 0, the study in r²SCAN, with self-interaction taken out, traps its hole, and the hybrid binds it less than that study does, and by under 0.6 eV if at all, on a structure from that study. Whatever that state's energy, the charges +1 and −1 cross 0.83 eV above the valence-band top and 3.23 eV below the conduction-band bottom, so the acceptor level is at least that deep. The charge of +1 may not be stable at all, since the state at a charge of 0 may lie lower.", "Counting from the valence-band top, the study from r²SCAN's energies, in the same gap, has (+1/0) unsettled at 0.66 eV; (0/−1) at 0.90 eV. That study's energy at a charge of 0 isn't plain r²SCAN's, whose self-interaction tends to spread a carrier. The trapped hole's energy is taken from its orbital, as calculated in the same structure without that carrier.", "At a charge of −1, it has 4 S at 2.12 Å, where Al had 4 S at 2.23 to 2.27 Å. At a charge of +1, it has 4 S at 2.07 to 2.21 Å, where Al had 4 S at 2.23 to 2.27 Å, and lies 0.3 Å off the site, and 2 S atoms have moved 0.7 to 0.8 Å off their sites, and two S have formed a bond of 2.11 Å.", "With self-interaction taken out, the study in r²SCAN traps a hole 0.90 eV from the valence-band top, at a charge of 0. Methods can differ by half an eV or more on such a carrier, even on one structure.", "These further numbers aren't settled. A state at a charge of 0 isn't counted, since a carrier is bound less than in r²SCAN with its self-interaction taken out. If it is counted, then by HSE06's own states, at +1, 0 and −1, the metastable (0/−1) lies 0.53 eV above the valence-band top.", "HSE06 often makes so wide a gap too narrow, by a few tenths of an eV or, in the widest, by over 2 eV, so levels may lie further from one edge or both than is given, and one just inside the true gap may be missed.", "The remaining notes are on the crystal's structure and ground state.", "Only estimates put some other structures of this formula higher, so one may still be lower. They rest on stored DFT results in ABINIT's r²SCAN, shifted by a fit to the scale of our DFT code's r²SCAN. Only the shift depends on structures that a learned potential relaxed."]}, "run_times": {"this_property": ["Our DFT code, r²SCAN single point (28 atoms, 16 k-points): 13 s on 4 vCPUs (AMD EPYC).", "Our DFT code, HSE06 single point with band energies (28 atoms, 18 k-points, bands at 4 k-points): 3.2 min on 16 vCPUs (AMD EPYC).", "Our DFT code, r²SCAN single point with band energies (28 atoms, 40 k-points, bands at 4 k-points): 18 s on 4 vCPUs (AMD EPYC).", "Our DFT code, r²SCAN DFPT Γ-point phonons, permittivity and Born charges with their ground state (28 atoms, 16 k-points, further k-points of its own for the field's response): 67 s on 16 vCPUs (AMD EPYC).", "pydefect, finite-size charge corrections, 27 runs: 2 to 4 s each on 4 vCPUs, summing to 66 s.", "Its runs, timed or not, include those on the perfect crystal, and the semilocal search for the defect's structures."]}}